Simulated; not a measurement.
{"formula": "Pu2ONBr", "space_group": "C2/m", "property": "effective masses", "method": {"name": "r²SCAN without spin–orbit coupling or phonons, as the bare bands' conductivity masses, averaged over each edge's carriers at 300 K", "program": "The DFT code and BoltzTraP2 26.3.1", "known_error": "Our tests don't cover masses that fail their checks, or that are from a gap under 0.1 eV."}, "notes": ["Carrier masses, by BoltzTraP2 on the DFT code's bands in r²SCAN without spin–orbit coupling, whose gap is 0.06 eV. They are averaged over the carriers in all of a band edge's valleys at 300 K, with one relaxation time. The figures in these notes are only a guide, and aren't given as values.", "Values are capped at 50 mₑ. A heavier mass is only rough, and the interpolation's noise can make it far too light.", "In reality an actinide's 5f bands are much changed by spin–orbit coupling and by correlation, which are left out, so the figures for any edge that is made of them are only a rough guide.", "The remaining notes are on the crystal's structure and ground state.", "A partly filled 5f shell has several states in r²SCAN, and a calculation can end in one that is up to 0.1 eV per atom above the lowest, with another gap and another ranking of the magnetic orders. In our tests, r²SCAN's volumes for metals with moments on plutonium ran from 6% too small to 10% too large.", "The ground state's moments on plutonium are the spins alone, without the orbital moments that spin–orbit coupling brings. The real moments on plutonium, and their order, may be quite different, and in many such metals they vanish.", "r²SCAN puts the filled 5f levels of plutonium too high and the empty ones too low, so the real gap may be much wider than r²SCAN's, as it was by 1.5 to 2 eV in our tests of three dioxides.", "r²SCAN can choose the wrong magnetic order, or give one to a crystal that really has none."], "caution": "Some of these results are doubtful; see the notes after them.", "values": {"electron_mass_mₑ": null, "hole_mass_mₑ": null}, "structure": {"cell": {"a": 13.087, "b": 3.852, "c": 9.807, "beta": 123.62}, "sites": [["Pu", "4i", 0.0508, 0, 0.3009], ["Pu", "4i", 0.3451, 0, 0.9469], ["O", "4i", 0.1468, 0, 0.9157], ["N", "4i", 0.4536, 0, 0.8222], ["Br", "4i", 0.3283, 0, 0.3812]], "relaxed_in": "r²SCAN", "starting_structure": "a calculated one from the Alexandria database"}, "ground_state": {"method": "r²SCAN", "program": "dft", "energy_above_hull_meV_per_atom": 44, "magnetic_order": "antiferromagnetic", "kind_of_order_is_decided_in_this_method": false}, "notes_on_the_results": {"notes": ["Electrons: 2.96 mₑ along a, 13.0 along b and 1800 normal to the ab plane, with a harmonic mean of 7.23. Their density-of-states mass, with all bands and valleys, is 6.22 mₑ. At the edge's own wavevector, the next band of its spin lies 0.31 eV higher. Among the states within 0.1 eV of the edge, that vertical distance falls to about 0.12 eV.", "Holes: 2.84 mₑ along b, 16.9 along a and over 7800 normal to the ab plane, with a harmonic mean of 7.30. Their density-of-states mass, with all bands and valleys, is 6.81 mₑ. At the edge's own wavevector, the next band of its spin lies 0.20 eV lower. Among the states within 0.1 eV of the edge, that vertical distance falls to zero.", "The magnetic cell is twice as large as the crystal's primitive cell. That folds the bands, so the next band can be the same one, brought from another wavevector.", "With a gap under 0.1 eV the masses are unsure, since a slight error in the levels could close it, or change a light mass greatly.", "The remaining notes are on the crystal's structure and ground state.", "The magnetic order is undecided, since the lowest states are too close to rank with confidence."]}, "run_times": {"this_property": ["r²SCAN single point with band energies, 5 runs (20 atoms, 225 k-points, spin-polarised): from 5.5 min (bands at 43 k-points) to 9.5 min (bands at 320 k-points) on 16 vCPUs (Intel Xeon), summing to 36 min.", "BoltzTraP2, band interpolation and Boltzmann transport (20 atoms, 24 bands, 280 irreducible k-points): 13 s on 4 vCPUs (AMD EPYC).", "Together these used 9.6 vCPU-hours."]}}